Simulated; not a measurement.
{"formula": "Mg6SnO8", "space_group": "Fm-3m", "property": "Seebeck coefficient against doping and temperature", "of": {"carriers": "holes"}, "method": {"name": "Boltzmann equation at a constant relaxation time, on HSE06's bands with spin–orbit coupling, as our own script fitted them to its levels and r²SCAN's", "program": "The DFT code and BoltzTraP2 26.3.1", "known_error": "In our only tests with gaps over 1 eV in r²SCAN, on three oxides and TiCoSb, whose gaps reach 2.2 eV, it fell short of all 14 measured coefficients, typically by a third."}, "notes": ["BoltzTraP2 interpolated the bands from 69 k-points that symmetry leaves distinct, and misses further points near the edges by about 1 meV.", "Each mass is that of one parabolic band with as many holes and the same conductivity or Seebeck coefficient.", "While one sign of carrier conducts, the coefficient depends on how the relaxation time changes with energy, and not on its length. The second set of values has scattering in proportion to the density of states, which in doped crystals missed measurements by more, nearly always falling short, and sometimes had the wrong sign.", "Doping only moves the Fermi level in the static crystal's bands, which is crude at 10²¹ per cm³. Phonon drag and polarons are left out, and whether the crystal can be so doped or so heated isn't calculated.", "The remaining notes are on the crystal's structure and ground state.", "The gap in r²SCAN is typically 20 to 30% too narrow, by our tests."], "caution": "Some of these results are doubtful; see the notes after them.", "structure": {"cell": {"a": 8.537}, "sites": [["Mg", "24d", 0, 0.25, 0.25], ["Sn", "4a", 0, 0, 0], ["O", "8c", 0.25, 0.25, 0.25], ["O", "24e", 0.2391, 0, 0]], "relaxed_in": "r²SCAN", "starting_structure": "a guess, made by putting other elements into a known structure and scaling its cell"}, "values": {"net_doping_per_cm3": [1e+18, 1e+19, 1e+20, 1e+21], "seebeck_coefficient_microvolt_per_K": {"300 K": [753, 554, 356, 158], "600 K": [802, 604, 405, 206], "900 K": [835, 636, 438, 240]}, "seebeck_coefficient_with_scattering_by_density_of_states_microvolt_per_K": {"300 K": [741, 542, 344, 146], "600 K": [790, 592, 394, 194], "900 K": [827, 629, 430, 233]}, "conductivity_over_relaxation_time_1e18_per_ohm_m_s": {"300 K": [0.013, 0.13, 1.2, 12], "600 K": [0.0099, 0.099, 0.98, 9.2], "900 K": [0.0078, 0.078, 0.77, 7.3]}, "fermi_level_below_the_valence_band_top_eV": {"300 K": [-0.18, -0.12, -0.06, 0.02], "600 K": [-0.39, -0.27, -0.15, -0.02], "900 K": [-0.63, -0.45, -0.27, -0.08]}, "conductivity_mass_in_electron_masses": {"300 K": [2.2, 2.2, 2.3, 2.4], "600 K": [2.9, 2.9, 2.9, 3.0], "900 K": [3.6, 3.6, 3.6, 3.9]}, "seebeck_mass_in_electron_masses": {"300 K": [7.4, 7.4, 7.4, 6.6], "600 K": [5.4, 5.4, 5.4, 5.0], "900 K": [4.7, 4.7, 4.7, 4.5]}, "highest_power_factor_over_relaxation_time_1e10_W_per_m_K2_s": {"300 K": 30, "600 K": 39, "900 K": 42}, "doping_at_that_power_factor_per_cm3": {"300 K": 8e+20, "600 K": 1e+21, "900 K": 1e+21}, "seebeck_coefficient_at_that_power_factor_microvolt_per_K": {"300 K": 177, "600 K": 206, "900 K": 240}, "gap_of_these_bands_eV": 5.57}, "ground_state": {"method": "r²SCAN", "program": "dft", "energy_above_hull_meV_per_atom": 64, "magnetic_order": "none"}, "notes_on_the_results": {"notes": ["The bands are r²SCAN's, corrected by a fit to HSE06's own levels at 34 k-points. Near the edges the fit misses a point that is left out of it by about 1 meV, on average.", "The bands have a gap of 5.57 eV, against a gap of 4.66 eV in r²SCAN with spin–orbit coupling.", "Within 0.3 eV of their top, the valence bands have maxima at X (one valley), at Γ (one valley) and at Γ (one valley, shared by 2 bands, 0.29 eV lower). Valleys with a barrier of under 15 meV between them count as one.", "The highest power factor is sought among the dopings of 10¹⁷ to 10²¹ per cm³ that give the coefficient the carriers' own sign, and leave the Fermi level within 0.5 eV of the gap. At 600 and 900 K it is still rising at one of those limits."]}, "run_times": {"this_property": ["r²SCAN+SOC single point with band energies, 3 runs (15 atoms, 4×4×4 k-mesh): from 7 s (bands at 10 k-points) to 17 s (bands at 70 k-points) on 16 vCPUs (AMD EPYC), summing to 32 s.", "r²SCAN+SOC single point with band energies, 2 runs (15 atoms, 4×4×4 k-mesh): 14 s (bands at 4 k-points) and 16 s (bands at 5 k-points) on 4 vCPUs (AMD EPYC).", "Gaussian-process model of a hybrid's correction to the bands, 3 runs: 1 to 2 s each on 4 vCPUs, summing to 4 s.", "HSE06+SOC single point with band energies, 2 runs (15 atoms, 3×3×3 k-mesh, light settings): 57 s (bands at 12 k-points) and 62 s (bands at 18 k-points) on 16 vCPUs (AMD EPYC).", "BoltzTraP2, band interpolation and Boltzmann transport (15 atoms, 12 bands, 69 irreducible k-points): 6 s on 4 vCPUs (AMD EPYC).", "BoltzTraP2, band interpolation and search for valleys (15 atoms, 12 bands, 69 irreducible k-points): 3 s on 4 vCPUs (AMD EPYC).", "Together these used 43 vCPU-minutes."]}}